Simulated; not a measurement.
{"film": "amorphous In–Ga–Zn oxide (In:Ga:Zn = 1:3:2)", "defect": "one H in an oxygen vacancy", "method": "Plane-wave PAW DFT in VASP 6.6.1, with the potentials In_d, Ga_d_GW, Zn, O and H, at 450 eV, in a periodic amorphous cell of about 72 metal atoms, made self-consistent at the one k-point (¼, ¼, ¼). Each run begins with a rough one in PBEsol, which in a charged cell gives a BRMIX warning, as it starts from neutral atoms. Every run is a single point at a structure that r²SCAN relaxed in our DFT code, in a cell that a learned potential had quenched. A defect's structure is a minimum from a search about one site. It needn't be the lowest there, nor its charge the stable one. The cell has one defect for about 100 O, and a uniform background cancels any charge. Its O are matched to the perfect film's by the least movement, which also names any vacant site, and a distance from the defect is from the nearest of that site and its H. r²SCAN and LAK are meta-GGAs, and HSE06 is a screened hybrid. A shift is a core electron's binding energy, as XPS sees it, less its element's mean in the perfect cell. An initial-state shift has no hole, and is that of the depth of r²SCAN's 1s level, for the metals too. A shift with the hole comes from the cost in total energy of taking an electron from one atom's O 1s, In 3d, Ga 2p or Zn 2p shell and out of the cell, while the valence electrons relax, without spin, and the atoms and the other core electrons are held. That cost less the 1s level's depth is set against its mean over eight O, or two atoms of that metal, drawn at random from the perfect cell, and the difference is added to the initial-state shift. A defect's cell is aligned with the perfect one on the levels of the half of the atoms that lie furthest from the defect. The atoms described are any hydroxyl's O, the nearest metal to any H on metal and, where electrons are trapped, the nearby metal or pair of metals whose spheres gain most s electrons in r²SCAN. Beside an H, those must also match the metals that hold the electrons in our DFT code. If that leaves no O or no metal, the most changed one is added, which is that within 4 Å whose 1s level the defect moves most, up or down. In, Ga and Zn count as bonded to O within 2.65, 2.35 and 2.5 Å, and to H within 2.45, 2.2 and 2.25, and H to O within 1.3.", "film's_making": "The film is modelled by 8 cubic, periodic and stoichiometric cells of 168 atoms, with no surface and no hydrogen of their own. A learned potential cooled each from a melt, at 10 K/ps from 1,900 to 700 K, at no pressure. r²SCAN relaxed the cells to zero pressure, though a cube keeps a shear stress of about 1 GPa, and aged them: it put a vacancy (neutral, and +2) or a proton at each O, or a hydride beside each metal atom, relaxed, undid that and relaxed again, and kept any form that was over 0.04 eV lower with no O–O or metal–metal bond. A wider search can still find lower ones. A sputtered or ALD film isn't made so, and its structure may differ.", "known_errors": "An initial-state shift can have the wrong sign beside a defect: in our first 450 or so defects, r²SCAN's hole added 0.4 to 1.0 eV at a hydroxyl, and took 0.3 to 1.0 eV from a metal with trapped electrons, 0.2 ± 0.1 from a hydride's metal and 0.1 ± 0.2 from an O beside a vacancy. Beside a charged defect that was alone, with no free carriers, the shifts would be roughly 0.2 eV higher for each positive charge and lower for each negative one, which can be 100% of them, and that isn't added. The few drawn atoms leave the zero of the shifts with a hole unsure by about 0.04 eV, or 8% of a shift of 0.5 eV. In five defects' cells, a cutoff of 600 eV or four k-points moved r²SCAN's shifts by at most 0.01 eV, or 2% of their mean size. Between gases, such shifts were within about 5% of those of PySCF with all electrons, though each metal had only two or three gases. No larger cell was tried, and no second code has repeated a film.", "lab_check": "Against hydroxyls' measured O 1s shifts in eight crystalline hydroxides and oxyhydroxides, r²SCAN's were 14% (0.16 eV) off on average, mostly too small, which passes our bar of 25%. LAK's and HSE06's were 12% off. In amorphous InGaZnO₄, ZnGa₂O₄ and ZnAl₂O₄, seven separations of O 1s from a metal's line, less the same in that metal's own oxide, were 92% (0.23 eV) off in r²SCAN, which misses that bar, though the sources themselves scatter by 0.1 to 0.3 eV. The shifts of metal–metal bonds in GaSe and InSe had the right sign and were 33% too small, but are too few for a test. No shift at a vacancy or a hydride was checked.", "series": "XPS shifts: single H atoms in oxygen vacancies in amorphous In–Ga–Zn oxide (In:Ga:Zn = 1:3:2)", "cell": {"name": "cell 8, site 108", "atoms_with_no_defect": "In12 Ga36 Zn24 O96", "side_Å": 12.84, "film's_density_g/cm³": 5.48}, "charge": "+1", "hydrogen_is": "H on metal", "metals_about_the_vacant_site_in_the_perfect_film": "GaZn3", "atoms_within_4_Å_of_the_defect_or_described_below,_by_their_numbers_in_this_cell,_xyz_in_Å": "the vacant site: 0.18 -0.19 -0.14; H 167: 0.00 0.00 0.00; Zn 60: -0.60 0.39 1.46; Zn 71: -0.43 1.35 -1.00; Ga 28: 2.10 -0.36 1.22; O 155: 2.49 -1.58 -0.30; O 104: 1.06 0.52 2.47; O 149: -2.29 1.60 -0.52; O 99: -0.21 0.73 -2.82; O 160: -1.80 -1.54 -1.87; Zn 59: -0.22 -2.49 -1.98; O 121: 1.35 -2.02 1.89; O 117: 0.49 2.96 -0.25; O 131: 2.91 1.15 0.31; O 151: -1.62 -1.11 2.48; Ga 34: 1.67 -3.21 0.46; O 125: -1.67 1.65 2.60; O 72: 0.18 -3.73 -0.51; Ga 17: 2.30 2.81 -0.40; O 154: 1.35 -2.15 -3.00; Ga 19: -0.03 -2.01 3.07; Zn 51: -2.79 2.53 1.09; Zn 65: -1.76 -0.47 -3.53", "atoms": [{"line": "O 1s of atom 125", "is": "the most changed O within 4 Å", "neighbours_(and_how_many_O_each_metal_has)": "Ga at 1.92 Å (4 O), Ga at 1.94 Å (4 O), Zn at 2.01 Å (3 O), Zn at 2.07 Å (4 O)", "from_the_defect_Å": 3.51, "in_the_perfect_film": "Ga at 1.84 Å (4 O), Ga at 1.87 Å (4 O), Zn at 1.94 Å (4 O)", "moved_from_there_Å": 0.19, "initial-state_shift_in_r²SCAN_eV": 0.93, "of_which_the_change_from_the_perfect_film_eV": 0.89, "shift_with_the_hole_eV": {"r²SCAN": 0.87, "LAK": 0.88, "HSE06": 0.9}}, {"line": "Zn 2p of atom 60", "is": "the nearest metal to an H on metal", "neighbours": "O at 1.95, 2.01 and 2.08 Å; H at 1.63 Å; nearest metal Zn at 2.64 Å", "from_the_defect_Å": 1.63, "in_the_perfect_film": "O at 1.99, 2.00, 2.04 and 2.14 Å; nearest metal Zn at 2.76 Å", "moved_from_there_Å": 1.76, "initial-state_shift_in_r²SCAN_eV": 0.94, "of_which_the_change_from_the_perfect_film_eV": 0.28, "shift_with_the_hole_eV": {"r²SCAN": 0.58, "LAK": 0.54, "HSE06": 0.56}}], "other_atoms_within_4_Å": {"columns": "the atom (and its neighbours), its distance from the defect in Å, its initial-state shift in r²SCAN, and the change in that from the perfect film, in eV", "rows": ["Zn 71 (3 O and 1 H, was 4 O) 1.73 0.32 0.30", "Ga 28 (5 O) 2.36 0.08 0.30", "O 155 (InGa2Zn) 2.69 0.00 0.32", "O 104 (GaZn2, was Ga2Zn) 2.74 -0.72 -0.12", "O 149 (GaZn2, was GaZn3) 2.84 -0.50 -0.86", "O 99 (InZn3) 2.86 -0.16 -0.04", "O 160 (GaZn2, was GaZn3) 2.96 -0.21 -0.46", "Zn 59 (4 O) 2.97 0.06 0.08", "O 121 (Ga3) 2.97 0.12 0.47", "O 117 (Ga2Zn) 3.01 0.10 -0.12", "O 131 (Ga3Zn) 3.07 0.25 -0.02", "O 151 (Ga2Zn2) 3.16 0.66 -0.32", "Ga 34 (5 O) 3.41 0.07 0.21", "O 72 (Ga2Zn) 3.56 0.30 0.09", "Ga 17 (4 O) 3.66 -0.05 -0.03", "O 154 (InGaZn2) 3.66 0.18 0.14", "Ga 19 (4 O) 3.67 0.18 0.06", "Zn 51 (4 O) 3.92 -0.15 -0.03", "Zn 65 (4 O) 3.92 -0.42 -0.42"]}, "initial-state_shifts_in_r²SCAN_of_the_cell's_95_O": {"mean_change_from_the_perfect_film_of_the_12_within_4_Å_eV": 0.0, "greatest_eV": {"here": 1.05, "at_the_same_sites_in_the_perfect_film": 1.01}, "number_over_+0.8_eV": {"here": 2, "at_the_same_sites_in_the_perfect_film": 2}}, "rough_addition_to_the_shifts_beside_the_defect_if_it_were_alone,_with_no_background_or_free_carriers,_as_a_point_charge_in_the_film's_calculated_static_permittivity_eV": 0.23, "mean_seconds_for_one_hole_on_16_vCPUs,_with_the_last_two_starting_from_r²SCAN's_orbitals": {"the start in PBEsol": 238, "r²SCAN": 414, "LAK": 378, "HSE06": 2411}, "run_times": ["r²SCAN ground state, with core levels and field gradients, in VASP, 2 runs (168 atoms): 898 to 933 s each on 16 vCPUs (Intel Xeon).", "single points with a core hole in r²SCAN, then LAK, then HSE06, in VASP, 2 runs (168 atoms): 2,763 to 4,122 s each on 16 vCPUs (AMD EPYC, Intel Xeon).", "LAK ground state, with core levels and field gradients, in VASP (168 atoms): 892 s on 16 vCPUs (Intel Xeon).", "HSE06 ground state, with core levels and field gradients, in VASP (168 atoms): 3,914 s on 16 vCPUs (AMD EPYC)."]}